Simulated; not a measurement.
{"material": "amorphous La₂Si₂O₇", "defect": "Pt in place of Si", "method": "These results are calculated by density functional theory, in the hybrid HSE06 unless a key names another functional. The film is modelled by 6 periodic cells, with no surface, which were chosen from 8 for a low energy, a wide gap and few dangling bonds. First the learned potential PET-MAD-S 1.6 quenched them from the melt at about 70 K/ps, with springs to keep hot anions from pairing. r²SCAN then aged each by keeping whichever of over 100 local disturbances lowered it, and r²SCAN+rVV10 relaxed it to zero stress. Plain r²SCAN then relaxed its atoms once more. Each site is a random Si atom of a cell. The film only relaxes about the defect, and isn't melted or annealed with it, so an impurity that was there during growth may be bonded otherwise. Our plane-wave PAW DFT code relaxed each charge at fixed volume and spin, first in r²SCAN (500 eV) from distorted starts and from the neighbouring charges' structures, and then in HSE06 (450 eV) from the best of those, at Γ. Spin–orbit coupling and zero-point motion are left out. Charged cells have Kumagai and Oba's correction, and vertical levels that of Gake et al., both in our own code, with the film's dielectric constants from perturbation theory in r²SCAN, at Γ in one to three of its cells.", "known_error": "In our tests, mostly on vacancies, H and main-group guests in oxides and nitrides, a site's thermodynamic level in HSE06 moved by 0.05 eV in VASP at the same structures (root mean square), by 0.2 in a cell four times as large, and by 0.2 with 60% more starts, which moved a mean of six sites by 0.1. Most hardly moved, and a few by 1 eV or more. Those starts moved HSE06's vertical levels by 0.4 eV, and formation energies in both HSE06 and r²SCAN by 0.2, apart from two sites in Si₃N₄. Where we compared them, HSE06's gaps of such cells lay from about 1.5 eV under measured ones (SiO₂ and AlN) to about 1 over (Nb₂O₅), so whether a level near an edge is in a real film's gap isn't settled.", "check_against_measurements": "In HSE06, eleven vertical levels in amorphous oxides were 0.9 eV from measured absorption, photoemission and detrapping energies (root mean square), which misses our bar of 0.6, though an absorption also has the attraction that these leave out. The error in a change was 1.2 eV, against 2.1 for predicting none. HSE06's thermodynamic levels in two silicate glasses failed against redox potentials in melts: under 80% of pairs were in order, and changes were worse than predicting none. A melt compensates each charge and these cells don't, and the errors follow the defect's charge, by about 1 eV for each unit.", "definitions": "A level is the Fermi level at which two relaxed charges are equal in energy, whatever barrier lies between them. A vertical level keeps the atoms of its first charge, and has no attraction between electron and hole. Each method's edges are its own highest filled and lowest empty levels of the same cell with nothing added. They can be tail states, and they and the film's own traps can lie on the miscoordinated atoms that a fast quench leaves. U is the level at which a charge gains an electron less that at which it loses one. It is given only at sites where every carrier is on or beside the defect, and the spin on the Pt changes in both steps with no bond between anions made or broken, so its mean needn't be the difference of the mean levels. A carrier counts as spread if under about half of it lies in a sphere of 15 atoms' volume. So small a cell can't hold a shallow, hydrogen-like state. A state with no unpaired electron is spin-restricted. Each method has its own state of each charge, which is the lowest that it found, except that one with a spread carrier has to be 0.7 eV lower to count, and one with a carrier trapped elsewhere 0.5 eV. Charges that weren't tried can be lower, as the film itself can trap further carriers. A bond is any contact within 0.45 Å of the covalent radii's sum that no third atom bridges at over 80°. Formation energies have the Fermi level at the method's own valence edge, and exchange atoms with fcc Pt and Si. They leave out what the glass itself gained, where undoing the defect shows a gain. If the Pt held all the change, its formal valence would be the charge plus 4. An atom's spin or share is that in its Voronoi cell.", "charges_tried": ["+1", "0", "−1", "−2", "−3", "−4"], "site": "6 of 6", "place_angstrom": [2.9, 9.1, 8.48], "bonds_of_the_Si_that_was_there_in_r2scan": "O at 1.62, O at 1.63, O at 1.63, O at 1.71 Å", "the_host_cells_atoms_by_number_of_bonds_in_r2scan": {"La": {"6": 3, "7": 9, "8": 8}, "O": {"2": 5, "3": 45, "4": 20}, "Si": {"4": 20}}, "structure_before_relaxing_made_from_the_r2scan_host": {"lattice_angstrom": [[11.977, -0.311, 0.285], [-0.309, 11.547, -0.32], [0.277, -0.315, 11.584]], "positions_angstrom": {"La1": [6.48, 7.74, 9.42], "La2": [6.66, 2.02, 5.07], "La3": [6.73, 9.96, 1.28], "La4": [5.47, 8.17, 4.59], "La5": [9.79, 0.38, -0.18], "La6": [0.75, 9.2, 0.28], "La7": [9.28, 1.43, 8.03], "La8": [9.36, 7.27, 3.29], "La9": [0.95, -0.21, 9.03], "La10": [10.35, 4.17, 1.32], "La11": [0.18, 10.12, 3.99], "La12": [3.38, 5.8, 7.99], "La13": [4.55, 1.27, 8.06], "La14": [1.19, 6.81, 2.99], "La15": [9.71, 8.81, 7.21], "La16": [10.14, 1.26, 3.69], "La17": [2.3, 3.26, 2.92], "La18": [10.43, 4.46, 5.61], "La19": [10.85, 5.68, 9.47], "La20": [4.13, 1.22, 0.53], "O21": [10.9, 0.72, 9.35], "O22": [4.3, 6.11, 5.93], "O23": [7.11, 6.42, 4.7], "O24": [6.88, 0.84, 7.22], "O25": [5.88, 3.31, 6.88], "O26": [1.76, 9.28, 9.64], "O27": [8.2, 0.31, 10.0], "O28": [4.76, 9.42, 2.6], "O29": [12.27, -0.19, 2.82], "O30": [6.24, 9.87, 10.7], "O31": [9.47, 3.77, 10.65], "O32": [1.03, 2.46, 6.84], "O33": [11.06, 7.54, 11.03], "O34": [10.6, 5.21, 3.43], "O35": [10.61, 9.65, 9.42], "O36": [6.36, 10.16, 8.28], "O37": [7.37, 7.7, 7.06], "O38": [9.0, 10.79, 2.36], "O39": [4.6, 4.47, 3.8], "O40": [3.07, 10.6, 7.9], "O41": [2.05, 1.42, 4.75], "O42": [12.03, 2.73, 4.66], "O43": [4.12, 8.09, 8.87], "O44": [1.0, 4.77, 1.53], "O45": [1.9, 1.77, 1.2], "O46": [6.54, 0.85, 1.4], "O47": [1.96, 8.95, 2.43], "O48": [4.11, 1.54, 3.18], "O49": [1.06, 5.03, 7.97], "O50": [8.48, 10.72, 6.93], "O51": [2.17, 5.01, 4.57], "O52": [11.52, 7.1, 7.72], "O53": [6.55, 3.22, 2.64], "O54": [7.26, 5.24, 10.86], "O55": [7.47, 9.0, 3.43], "O56": [11.27, 1.8, 1.48], "O57": [9.02, 2.71, 5.3], "O58": [3.42, 3.42, 8.47], "O59": [4.2, 3.59, 1.38], "O60": [4.5, 0.99, 5.71], "O61": [8.79, 9.69, -0.13], "O62": [8.8, 2.25, 1.72], "O63": [9.44, 6.7, 5.76], "O64": [9.03, 7.57, 9.39], "O65": [5.59, 0.6, 10.04], "O66": [7.43, 3.43, 8.99], "O67": [1.95, 6.67, 11.94], "O68": [12.51, -0.58, 11.76], "O69": [2.17, 8.09, 7.31], "O70": [0.2, 9.83, 6.65], "O71": [2.98, 1.52, 10.12], "O72": [0.68, 7.87, 5.06], "O73": [5.75, 5.52, 8.5], "O74": [10.85, 3.44, 7.93], "O75": [9.69, 9.52, 4.64], "O76": [3.6, 6.93, 3.56], "O77": [2.86, 10.77, 3.8], "O78": [0.92, 2.81, 9.33], "O79": [5.92, 5.64, 1.75], "O80": [5.99, 10.03, 5.71], "O81": [2.6, 4.29, 10.76], "O82": [3.07, 10.71, 0.98], "O83": [12.04, 4.78, 11.23], "O84": [7.89, 5.05, 6.98], "O85": [8.52, 6.01, 1.39], "O86": [11.41, 8.09, 2.69], "O87": [8.15, 0.09, 4.7], "O88": [11.52, 0.4, 5.7], "O89": [6.63, 7.78, 0.38], "O90": [7.19, 2.75, 11.6], "Si91": [0.62, 1.9, 5.38], "Si92": [7.22, 2.29, 1.43], "Si93": [6.64, 4.35, 7.83], "Si94": [7.87, 3.77, 10.53], "Si95": [0.68, 8.25, 6.63], "Si96": [6.78, -0.47, 9.98], "Si97": [7.84, 6.48, 6.12], "Si98": [3.25, 9.93, 2.38], "Si99": [8.46, 10.24, 3.81], "Si100": [5.3, 4.27, 2.32], "Si101": [7.05, 6.28, 0.76], "Si102": [0.5, 1.01, 1.19], "Si103": [1.53, 5.15, 11.66], "Si104": [9.93, 8.52, 10.4], "Si105": [0.46, 3.54, 7.94], "Si106": [3.66, 5.65, 4.53], "Si107": [6.85, 10.77, 6.81], "Si108": [3.55, 0.76, 4.46], "Si109": [2.51, 3.01, 9.75], "Pt110": [2.9, 9.1, 8.48]}}, "gap_in_hse06_ev": 5.77, "gap_in_r2scan_ev": 4.46, "levels": [{"charges": "+1/0", "above_valence_edge_in_hse06_ev": 1.29, "below_conduction_edge_in_hse06_ev": 4.48, "above_valence_edge_in_r2scan_ev": 0.62}, {"charges": "0/−1", "above_valence_edge_in_hse06_ev": 1.98, "below_conduction_edge_in_hse06_ev": 3.79, "above_valence_edge_in_r2scan_ev": 1.4}, {"charges": "−1/−2", "above_valence_edge_in_hse06_ev": 2.98, "below_conduction_edge_in_hse06_ev": 2.78, "above_valence_edge_in_r2scan_ev": 2.3}, {"charges": "−2/−3", "above_valence_edge_in_hse06_ev": 4.07, "below_conduction_edge_in_hse06_ev": 1.69, "above_valence_edge_in_r2scan_ev": 2.98}, {"charges": "−3/−4", "above_valence_edge_in_hse06_ev": 3.81, "below_conduction_edge_in_hse06_ev": 1.96, "above_valence_edge_in_r2scan_ev": 2.99}, {"charges": "−2/−4", "above_valence_edge_in_hse06_ev": 3.94, "below_conduction_edge_in_hse06_ev": 1.83, "above_valence_edge_in_r2scan_ev": 2.99}], "vertical_levels": [{"from_charge": "+1", "to_charge": "0", "above_valence_edge_in_hse06_ev": 2.48, "below_conduction_edge_in_hse06_ev": 3.29}, {"from_charge": "0", "to_charge": "+1", "above_valence_edge_in_hse06_ev": -0.14, "below_conduction_edge_in_hse06_ev": 5.9, "notes_on_hse06": ["Here it lies within the valence band."]}, {"from_charge": "0", "to_charge": "−1", "above_valence_edge_in_hse06_ev": 3.11, "below_conduction_edge_in_hse06_ev": 2.65}, {"from_charge": "−1", "to_charge": "0", "above_valence_edge_in_hse06_ev": 0.89, "below_conduction_edge_in_hse06_ev": 4.88}, {"from_charge": "−1", "to_charge": "−2", "above_valence_edge_in_hse06_ev": 4.18, "below_conduction_edge_in_hse06_ev": 1.59}, {"from_charge": "−2", "to_charge": "−1", "above_valence_edge_in_hse06_ev": 1.79, "below_conduction_edge_in_hse06_ev": 3.98}, {"from_charge": "−3", "to_charge": "−2", "above_valence_edge_in_hse06_ev": 1.61, "below_conduction_edge_in_hse06_ev": 4.15}, {"from_charge": "−3", "to_charge": "−4", "above_valence_edge_in_hse06_ev": 4.96, "below_conduction_edge_in_hse06_ev": 0.81}, {"from_charge": "−4", "to_charge": "−3", "above_valence_edge_in_hse06_ev": 2.6, "below_conduction_edge_in_hse06_ev": 3.17}], "u_by_charge_in_hse06_ev": {"0": 0.69, "−1": 1.01, "−2": 1.09, "−3": -0.27}, "states_in_hse06": [{"charge": "+1", "unpaired_electrons": 3, "carriers": "on or beside the defect", "lowest_of_the_charges_tried_at_fermi_levels": "below 1.29 eV", "formation_energy_in_r2scan_ev": 8.63, "correction_included_in_hse06_ev": 0.24, "bonds_of_the_added_Pt": "O at 1.80, O at 1.84, O at 1.88, O at 1.99 Å", "atoms_with_most_spin": [{"atom": "Pt110", "spin": 1.19}, {"atom": "O26", "spin": 0.69, "from_the_added_atom_angstrom": 1.8, "bonds": "Pt at 1.80, La at 2.67 Å"}, {"atom": "O40", "spin": 0.56, "from_the_added_atom_angstrom": 1.8, "bonds": "Pt at 1.84, La at 2.53, La at 2.71 Å"}, {"atom": "O43", "spin": 0.34, "from_the_added_atom_angstrom": 1.9, "bonds": "Pt at 1.88, La at 2.40, La at 2.59 Å"}], "other_minima": [{"uncorrected_energy_over_this_in_hse06_ev": 0.13, "unpaired_electrons": 1}, {"uncorrected_energy_over_this_in_hse06_ev": 0.28, "unpaired_electrons": 3}, {"uncorrected_energy_over_this_in_hse06_ev": 0.39, "unpaired_electrons": 1}, {"uncorrected_energy_over_this_in_hse06_ev": 0.55, "unpaired_electrons": 1}], "unpaired_electrons_tried_in_either_method": [1, 3, 5], "starts": {"HSE06": 6, "r²SCAN": 25}, "largest_force_ev_per_angstrom": 0.025, "relaxed_positions_of_atoms_that_moved_over_0.15_angstrom": {"La1": [6.55, 7.62, 9.48], "La6": [0.72, 9.28, 0.49], "La7": [9.12, 1.45, 8.08], "La9": [0.72, 0.08, 8.96], "La13": [4.6, 1.46, 8.12], "O21": [10.76, 0.87, 9.43], "O26": [2.79, 9.84, 10.3], "O29": [12.32, -0.44, 2.64], "O32": [0.89, 2.33, 6.91], "O33": [11.23, 7.7, 10.96], "O40": [2.67, 10.84, 7.83], "O43": [3.99, 7.7, 9.13], "O52": [11.72, 7.24, 7.85], "O60": [4.42, 1.01, 5.84], "O69": [2.37, 8.16, 7.06], "O82": [3.07, 10.77, 1.16], "Pt110": [3.02, 9.22, 8.62]}}, {"charge": "0", "unpaired_electrons": 2, "carriers": "on or beside the defect", "lowest_of_the_charges_tried_at_fermi_levels": "above 1.29 eV and below 1.98 eV", "formation_energy_in_r2scan_ev": 9.25, "bonds_of_the_added_Pt": "O at 1.84, O at 1.84, O at 1.90, O at 2.36 Å", "atoms_with_most_spin": [{"atom": "Pt110", "spin": 0.97}, {"atom": "O40", "spin": 0.43, "from_the_added_atom_angstrom": 1.8, "bonds": "Pt at 1.84, La at 2.42, La at 2.47 Å"}, {"atom": "O43", "spin": 0.43, "from_the_added_atom_angstrom": 1.8, "bonds": "Pt at 1.84, La at 2.43, La at 2.58 Å"}, {"atom": "O26", "spin": 0.13, "from_the_added_atom_angstrom": 1.9, "bonds": "Pt at 1.90, La at 2.43, La at 2.52 Å"}], "other_minima": [{"uncorrected_energy_over_this_in_hse06_ev": 0.07, "unpaired_electrons": 0}], "unpaired_electrons_tried_in_either_method": [0, 2, 4], "starts": {"HSE06": 2, "r²SCAN": 18}, "largest_force_ev_per_angstrom": 0.032, "relaxed_positions_of_atoms_that_moved_over_0.15_angstrom": {"La1": [6.69, 7.51, 9.54], "La5": [9.82, 0.41, -0.46], "La7": [9.36, 1.2, 7.62], "La9": [0.96, -0.33, 8.86], "La12": [3.3, 5.98, 7.96], "La13": [4.73, 1.63, 8.17], "O21": [10.93, 0.65, 9.1], "O26": [1.93, 9.41, 9.55], "O27": [8.19, 0.22, 9.76], "O30": [6.45, 9.79, 10.6], "O33": [11.22, 7.61, 10.96], "O36": [5.85, 10.27, 8.21], "O40": [3.06, 11.18, 7.97], "O41": [1.94, 1.29, 4.74], "O43": [4.33, 7.98, 9.2], "O50": [8.21, 10.45, 7.0], "O58": [3.38, 3.58, 8.4], "O60": [4.42, 1.13, 5.8], "O69": [2.13, 7.7, 7.0], "O71": [3.23, 1.82, 10.23], "O72": [0.39, 7.87, 4.93], "O80": [5.78, 10.02, 5.65], "O81": [2.58, 4.49, 10.69], "O88": [11.4, 0.46, 5.8], "Si95": [0.68, 8.11, 6.53], "Si107": [6.63, 10.72, 6.77], "Si109": [2.54, 3.16, 9.73], "Pt110": [3.65, 9.63, 8.76]}}, {"charge": "−1", "unpaired_electrons": 1, "carriers": "on or beside the defect", "lowest_of_the_charges_tried_at_fermi_levels": "above 1.98 eV and below 2.98 eV", "formation_energy_in_r2scan_ev": 10.65, "correction_included_in_hse06_ev": 0.02, "bonds_of_the_added_Pt": "O at 1.92, O at 1.92, O at 1.96, O at 2.31 Å", "atoms_with_most_spin": [{"atom": "Pt110", "spin": 0.58}, {"atom": "O40", "spin": 0.21, "from_the_added_atom_angstrom": 1.9, "bonds": "Pt at 1.92, La at 2.33, La at 2.36 Å"}, {"atom": "O43", "spin": 0.19, "from_the_added_atom_angstrom": 1.9, "bonds": "Pt at 1.92, La at 2.32, La at 2.45 Å"}], "unpaired_electrons_tried_in_either_method": [1, 3], "starts": {"HSE06": 1, "r²SCAN": 16}, "largest_force_ev_per_angstrom": 0.009, "relaxed_positions_of_atoms_that_moved_over_0.15_angstrom": {"La1": [6.61, 7.53, 9.53], "La5": [9.86, 0.37, -0.5], "La6": [0.9, 9.25, 0.17], "La7": [9.38, 1.2, 7.63], "La9": [1.04, -0.42, 8.84], "La12": [3.31, 6.03, 8.0], "La13": [4.69, 1.58, 8.16], "O21": [10.95, 0.63, 9.08], "O26": [1.96, 9.4, 9.58], "O27": [8.22, 0.22, 9.76], "O30": [6.46, 9.83, 10.62], "O33": [11.22, 7.58, 10.95], "O36": [5.88, 10.28, 8.23], "O40": [3.01, 11.24, 7.91], "O43": [4.35, 7.9, 9.17], "O50": [8.22, 10.45, 7.0], "O52": [11.41, 6.99, 7.59], "O56": [11.17, 1.78, 1.33], "O58": [3.39, 3.58, 8.4], "O60": [4.47, 1.14, 5.74], "O62": [8.77, 2.37, 1.91], "O65": [5.67, 0.67, 10.18], "O69": [2.09, 7.67, 6.96], "O70": [0.23, 9.69, 6.57], "O71": [3.24, 1.83, 10.24], "O72": [0.36, 7.83, 4.89], "O80": [5.79, 10.02, 5.66], "O81": [2.59, 4.48, 10.68], "O87": [8.23, 0.09, 4.83], "O88": [11.41, 0.47, 5.82], "Si95": [0.64, 8.06, 6.49], "Si107": [6.64, 10.72, 6.78], "Si109": [2.55, 3.16, 9.71], "Pt110": [3.72, 9.67, 8.75]}}, {"charge": "−2", "unpaired_electrons": 0, "carriers": "on or beside the defect", "lowest_of_the_charges_tried_at_fermi_levels": "above 2.98 eV and below 3.94 eV", "formation_energy_in_r2scan_ev": 12.95, "correction_included_in_hse06_ev": 0.29, "bonds_of_the_added_Pt": "O at 1.98, O at 2.02, O at 2.05, O at 2.32 Å", "other_minima": [{"uncorrected_energy_over_this_in_hse06_ev": 0.84, "unpaired_electrons": 2}], "unpaired_electrons_tried_in_either_method": [0, 2], "starts": {"HSE06": 2, "r²SCAN": 20}, "largest_force_ev_per_angstrom": 0.041, "relaxed_positions_of_atoms_that_moved_over_0.15_angstrom": {"La1": [6.52, 7.56, 9.54], "La5": [9.9, 0.33, -0.54], "La6": [0.96, 9.25, 0.1], "La7": [9.4, 1.2, 7.63], "La9": [1.1, -0.48, 8.78], "La12": [3.31, 6.08, 8.05], "La13": [4.65, 1.53, 8.15], "O21": [10.97, 0.61, 9.05], "O26": [1.94, 9.34, 9.54], "O27": [8.23, 0.23, 9.75], "O29": [12.15, -0.1, 2.83], "O30": [6.47, 9.86, 10.65], "O32": [1.05, 2.61, 6.76], "O33": [11.22, 7.57, 10.94], "O36": [5.9, 10.28, 8.23], "O40": [2.92, 11.35, 7.83], "O43": [4.35, 7.83, 9.26], "O49": [0.95, 5.05, 8.1], "O50": [8.23, 10.45, 6.99], "O52": [11.37, 6.92, 7.54], "O56": [11.16, 1.76, 1.31], "O58": [3.39, 3.59, 8.38], "O60": [4.52, 1.15, 5.69], "O62": [8.76, 2.39, 1.97], "O65": [5.69, 0.7, 10.18], "O69": [2.05, 7.62, 6.89], "O70": [0.19, 9.62, 6.53], "O71": [3.27, 1.88, 10.28], "O72": [0.29, 7.77, 4.85], "O80": [5.81, 10.03, 5.66], "O81": [2.59, 4.5, 10.67], "O87": [8.25, 0.09, 4.84], "O88": [11.44, 0.47, 5.82], "Si95": [0.59, 8.0, 6.44], "Si107": [6.65, 10.73, 6.79], "Si109": [2.57, 3.18, 9.7], "Pt110": [3.71, 9.67, 8.7]}}, {"charge": "−3", "unpaired_electrons": 1, "carriers": "on or beside the defect", "formation_energy_in_r2scan_ev": 15.94, "correction_included_in_hse06_ev": 0.44, "bonds_of_the_added_Pt": "O at 1.92, O at 1.96, La at 3.00 Å", "atoms_with_most_spin": [{"atom": "Pt110", "spin": 0.68}, {"atom": "O40", "spin": 0.18, "from_the_added_atom_angstrom": 1.9, "bonds": "Pt at 1.92, La at 2.31, La at 2.34 Å"}, {"atom": "O43", "spin": 0.14, "from_the_added_atom_angstrom": 2.0, "bonds": "Pt at 1.96, La at 2.41, La at 2.55, La at 2.78 Å"}], "other_minima": [{"uncorrected_energy_over_this_in_hse06_ev": 0.1, "unpaired_electrons": 1}], "unpaired_electrons_tried_in_either_method": [1, 3], "starts": {"HSE06": 2, "r²SCAN": 16}, "largest_force_ev_per_angstrom": 0.024, "relaxed_positions_of_atoms_that_moved_over_0.15_angstrom": {"La5": [9.87, 0.55, -0.37], "La6": [1.57, 8.74, -0.64], "La7": [9.18, 1.61, 7.88], "La8": [9.34, 7.06, 3.49], "La9": [0.87, -0.08, 8.78], "La11": [-0.12, 10.1, 3.49], "La12": [3.18, 6.08, 8.03], "La14": [1.18, 6.93, 2.78], "La18": [11.47, 5.01, 5.77], "La19": [11.27, 5.91, 9.58], "La20": [4.11, 1.35, 0.42], "O21": [10.88, 0.89, 9.2], "O23": [7.17, 6.49, 4.84], "O26": [1.44, 6.79, 9.47], "O29": [12.47, 0.2, 2.81], "O32": [0.84, 2.05, 7.01], "O33": [11.39, 7.87, 11.03], "O34": [10.74, 5.12, 3.51], "O37": [7.57, 7.55, 7.29], "O38": [9.71, 10.63, 2.8], "O39": [4.39, 4.53, 3.75], "O40": [2.71, 11.13, 7.69], "O41": [2.13, 1.39, 4.91], "O42": [12.1, 2.67, 4.85], "O43": [4.13, 7.98, 9.43], "O45": [1.92, 1.99, 1.0], "O47": [1.92, 9.06, 2.02], "O49": [1.13, 4.77, 7.27], "O51": [1.99, 5.15, 4.48], "O52": [11.58, 6.98, 7.53], "O55": [7.6, 8.93, 3.18], "O56": [11.22, 1.88, 1.34], "O57": [8.9, 2.27, 5.53], "O60": [4.6, 0.82, 5.6], "O61": [8.94, 9.87, -0.02], "O62": [8.73, 2.3, 1.9], "O63": [9.51, 6.45, 5.89], "O64": [9.22, 7.62, 9.6], "O67": [2.27, 6.47, 12.08], "O68": [12.57, -0.42, 11.61], "O69": [2.22, 7.78, 6.71], "O71": [2.98, 1.58, 9.98], "O72": [0.34, 7.79, 4.86], "O75": [9.49, 9.22, 4.87], "O77": [2.81, 10.74, 3.64], "O78": [0.9, 3.07, 9.31], "O80": [6.23, 9.8, 5.72], "O82": [3.38, 10.79, 0.85], "O83": [12.1, 4.78, 11.45], "O84": [7.76, 4.92, 7.01], "O86": [11.25, 7.94, 2.68], "O87": [8.04, -0.07, 4.34], "O88": [11.54, 0.23, 5.54], "Si91": [0.62, 1.71, 5.43], "Si95": [0.73, 8.2, 6.41], "Si97": [7.92, 6.35, 6.26], "Si98": [3.25, 9.96, 2.23], "Si99": [8.56, 10.09, 3.84], "Si102": [0.54, 1.16, 1.04], "Si103": [1.64, 5.04, 11.73], "Si104": [10.08, 8.69, 10.51], "Si105": [0.41, 3.43, 7.81], "Si106": [3.51, 5.74, 4.54], "Pt110": [3.37, 9.61, 8.65]}}, {"charge": "−4", "unpaired_electrons": 0, "carriers": "on or beside the defect", "lowest_of_the_charges_tried_at_fermi_levels": "above 3.94 eV", "formation_energy_in_r2scan_ev": 18.93, "correction_included_in_hse06_ev": 1.1, "bonds_of_the_added_Pt": "O at 2.02, O at 2.08, La at 2.83 Å", "unpaired_electrons_tried_in_either_method": [0, 2], "starts": {"HSE06": 1, "r²SCAN": 17}, "largest_force_ev_per_angstrom": 0.042, "relaxed_positions_of_atoms_that_moved_over_0.15_angstrom": {"La5": [9.9, 0.51, -0.4], "La6": [1.71, 8.74, -0.74], "La7": [9.2, 1.59, 7.89], "La8": [9.34, 7.05, 3.49], "La9": [0.94, -0.13, 8.76], "La11": [-0.12, 10.09, 3.51], "La12": [3.19, 6.11, 8.0], "La14": [1.18, 6.93, 2.74], "La18": [11.47, 5.0, 5.76], "La19": [11.28, 5.9, 9.58], "La20": [4.09, 1.32, 0.39], "O21": [10.89, 0.88, 9.2], "O23": [7.16, 6.49, 4.83], "O26": [1.46, 6.73, 9.45], "O29": [12.47, 0.2, 2.82], "O32": [0.83, 2.04, 7.0], "O33": [11.44, 7.87, 11.0], "O34": [10.73, 5.1, 3.49], "O37": [7.55, 7.53, 7.29], "O38": [9.71, 10.62, 2.81], "O39": [4.37, 4.51, 3.72], "O40": [2.64, 11.2, 7.54], "O41": [2.15, 1.4, 4.91], "O42": [12.11, 2.66, 4.83], "O43": [4.13, 7.91, 9.46], "O45": [1.91, 1.97, 1.0], "O47": [1.92, 9.05, 2.04], "O49": [1.13, 4.75, 7.21], "O51": [1.99, 5.15, 4.46], "O52": [11.58, 6.96, 7.52], "O55": [7.6, 8.93, 3.18], "O56": [11.22, 1.87, 1.35], "O57": [8.93, 2.26, 5.54], "O60": [4.64, 0.82, 5.56], "O61": [8.96, 9.84, -0.03], "O62": [8.73, 2.3, 1.92], "O63": [9.49, 6.44, 5.89], "O64": [9.27, 7.58, 9.59], "O67": [2.31, 6.46, 12.06], "O68": [12.57, -0.43, 11.62], "O69": [2.21, 7.75, 6.62], "O70": [0.16, 9.7, 6.54], "O71": [2.95, 1.58, 9.98], "O72": [0.29, 7.72, 4.83], "O75": [9.49, 9.21, 4.87], "O77": [2.81, 10.74, 3.65], "O78": [0.9, 3.11, 9.29], "O80": [6.25, 9.79, 5.72], "O81": [2.67, 4.17, 10.82], "O82": [3.4, 10.77, 0.86], "O83": [12.1, 4.79, 11.47], "O84": [7.74, 4.9, 6.98], "O86": [11.23, 7.94, 2.67], "O87": [8.04, -0.08, 4.35], "O88": [11.55, 0.22, 5.53], "Si91": [0.64, 1.7, 5.42], "Si95": [0.71, 8.17, 6.36], "Si97": [7.91, 6.34, 6.26], "Si99": [8.56, 10.08, 3.84], "Si102": [0.54, 1.14, 1.05], "Si103": [1.66, 5.04, 11.72], "Si104": [10.12, 8.66, 10.5], "Si105": [0.41, 3.44, 7.79], "Si106": [3.51, 5.74, 4.5], "Pt110": [3.28, 9.62, 8.62]}}]}